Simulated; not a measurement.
{"formula": "La2NiPtO6", "space_group": "P2_1/c", "property": "refractive index and optical absorption", "method": {"name": "r²SCAN+U by independent particles, moved to HSE06's gap, without excitons, local fields, phonons or spin–orbit coupling", "program": "dft", "known_error": "We have no test on magnets, and in our tests on 54 other crystals with direct gaps over 1.2 eV, it missed the refractive index measured below the gap by 3% on average."}, "notes": ["In a magnet one shift for all transitions is crude, and those within an ion's own shell, which colour many such crystals, are missing. If p, d or f levels of Pt form a band edge, spin–orbit coupling mixes them, which can brighten a weak or forbidden transition, though not one that parity forbids, and can shrink the spread between polarisations. r²SCAN+U misplaces the f levels of La, so the transitions from or to them are unreliable.", "Spin–orbit coupling, which is left out, narrows the band gap by an estimated 0.11 eV, and may move the onsets by as much.", "The onsets share the error of HSE06's gap. In our tests on 44 magnetic insulators of 3d metals, HSE06 missed the measured gap, mostly an edge of absorption, by 0.7 eV on average, and was usually too wide.", "The remaining notes are on the crystal's structure and ground state.", "In our tests on oxides of divalent Mn or Ni, the gap in r²SCAN with a U was mostly too narrow, by up to 1.8 eV.", "With spin–orbit coupling a gap in r²SCAN+U is usually too narrow, so it needn't be nearer the real one than the gap without.", "r²SCAN+U can choose the wrong magnetic order, or give one to a crystal that really has none."], "caution": "The crystal's structure or ground state is in some doubt; see the notes after the results.", "structure": {"cell": {"a": 5.571, "b": 5.671, "c": 9.664, "beta": 125.09}, "sites": [["La", "4e", 0.2386, 0.0489, 0.7495], ["Ni", "2a", 0, 0, 0], ["Pt", "2d", 0.5, 0, 0.5], ["O", "4e", 0.1616, 0.2046, 0.4539], ["O", "4e", 0.251, 0.7092, 0.4533], ["O", "4e", 0.3385, 0.0201, 0.2516]], "relaxed_in": "r²SCAN+U (U = 2.4 eV on Ni)", "starting_structure": "a calculated one from the Open Quantum Materials Database"}, "values": {"refractive_index_at_long_wavelengths": 2.3, "electronic_permittivity": 5.31, "refractive_index_at_589_nm": 2.39, "refractive_index_at_589_nm_by_polarisation": {"at 13° from c": 2.37, "along b": 2.4, "at 22° from a": 2.4}, "birefringence_at_long_wavelengths": 0.022, "birefringence_at_589_nm": 0.024, "abbe_number": 21, "onset_of_direct_absorption_at_1_per_μm_eV": 3.65, "onset_above_band_gap_eV": 0.17, "onset_of_direct_absorption_at_10_per_μm_eV": 3.99, "direct_absorption_at_589_nm_per_μm": 0, "efficiency_of_an_ideal_solar_cell_0.5_μm_thick_by_direct_absorption_percent": 0.7}, "ground_state": {"method": "r²SCAN+U", "program": "dft", "energy_above_hull_meV_per_atom": 0, "magnetic_order": "antiferromagnetic"}, "notes_on_the_results": {"notes": ["Every transition is moved up by 1.25 eV, which makes the least direct gap 3.55 eV, as in HSE06. The band gap in HSE06 is 3.48 eV, and without phonons nothing is absorbed between the two.", "The transition across r²SCAN+U's least direct gap is forbidden or nearly so: its Kane energy 2|p|²/m is under 0.01 eV. The first transition at that point whose mean Kane energy is 1 eV or more lies 1.54 eV higher.", "Some polarisation reaches 1 per μm at 3.61 eV, and at 3.75 eV all of them do, a spread of 0.14 eV.", "Up to 11 eV, the mean ε₂, smoothed, has peaks of 6.0 at 5.3 eV and 5.5 at 7.9 eV.", "The remaining notes are on the crystal's structure and ground state.", "The ground state's band edges weren't searched for again with spin–orbit coupling, so its gap with that may be too wide."]}, "run_times": {"this_property": ["HSE06 single point with band energies (40 atoms, 18 k-points, bands at 3 k-points, spin-polarised): 7.0 min on 32 vCPUs (AMD EPYC).", "r²SCAN+U single point with independent-particle optics, 2 runs (40 atoms, 80 k-points, spin-polarised): 73 s (1 k-point for the optics, 191 empty bands) and 57 min (247 empty bands) on 16 vCPUs (AMD EPYC).", "Together these used 19 vCPU-hours."]}}